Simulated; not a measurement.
{"formula": "Cs3Au3Tl", "space_group": "C2/m", "property": "Mössbauer parameters", "of": {"nucleus": "197Au"}, "method": {"name": "r²SCAN", "program": "dft", "known_error": "Those of linear gold(I) were 11 to 38% too small, and those of square-planar gold(III) up to 1.9 mm/s off, most of all where the measured one is near zero."}, "notes": ["Spin–orbit coupling is left out, which can move the gradients at and beside Au and Tl. In our tests it moved some heavy elements' by next to nothing, and Bi's in Bi₂Se₃ by over half.", "Where the asymmetry is near 1, the signs and Vzz's axis say little.", "The line was fitted to shifts from −1.47 to +2.45 mm/s, so one outside that range may be further off."], "structure": {"cell": {"a": 12.87, "b": 5.13, "c": 17.064, "beta": 111.21}, "sites": [["Cs", "4i", 0.0149, 0, 0.2654], ["Cs", "4i", 0.1783, 0, 0.574], ["Cs", "4i", 0.3571, 0, 0.8659], ["Au", "4i", 0.092, 0, 0.9741], ["Au", "4i", 0.323, 0, 0.2665], ["Au", "4i", 0.4807, 0, 0.5792], ["Tl", "4i", 0.3272, 0, 0.0819]], "relaxed_in": "r²SCAN", "starting_structure": "a calculated one from the Alexandria database"}, "values": {"sites": {"Au1": {"isomer_shift_mm_per_s": null, "quadrupole_splitting_mm_per_s": -2.4, "Vzz_1e21_V_per_m2": -22.0, "asymmetry": 0.41, "Vzz_axis": "towards a neighbouring Au"}, "Au2": {"isomer_shift_mm_per_s": null, "quadrupole_splitting_mm_per_s": -1.99, "Vzz_1e21_V_per_m2": -16.7, "asymmetry": 0.9, "Vzz_axis": "at 14° to its shortest bond (to Au)"}, "Au3": {"isomer_shift_mm_per_s": null, "quadrupole_splitting_mm_per_s": 2.18, "Vzz_1e21_V_per_m2": 19.4, "asymmetry": 0.61, "Vzz_axis": "along b"}}}, "ground_state": {"method": "r²SCAN", "program": "dft", "energy_above_hull_meV_per_atom": 30, "magnetic_order": "none"}, "notes_on_the_results": {"notes": ["The parameters are for atoms at rest. Velocities are for the γ ray of 77.3 keV. The splitting has the sign of eQVzz, for the ground level's tabulated quadrupole moment Q of +547 mb (Stone, IAEA, INDC(NDS)-0833, 2021). A site's number counts its element's sites in the structure's order.", "At Au1 the isomer shift comes out as +5.17 mm/s.", "At Au2 the isomer shift comes out as +7.14 mm/s.", "At Au3 the isomer shift comes out as +6.77 mm/s.", "By Löwdin's projections in the DFT code, Au1's d orbitals hold 9.72 electrons, and dxy + dx²−y² − (dxz + dyz)/2 − dz² is +0.01, with z along the axis of Vzz; Au2's d orbitals hold 9.78 electrons, and dxy + dx²−y² − (dxz + dyz)/2 − dz² is +0.01, with z along the axis of Vzz; Au3's d orbitals hold 9.79 electrons, and dxy + dx²−y² − (dxz + dyz)/2 − dz² is 0.00, with z along the axis of Vzz. These counts move charge from anions to cations, so they compare only between sites with like neighbours, and to about 0.03 electron. A positive imbalance makes Vzz more positive, but uneven p orbitals, which aren't counted, often outweigh it.", "The isomer shift is against a source in Pt, from the density at the nucleus by a straight line that is fitted to the measured shifts of 12 sites. It misses those by nearly a fifth of their range, so the shift isn't given as a value."]}, "run_times": {"this_property": ["r²SCAN single point with electric field gradients (14 atoms, 441 k-points): 52 s on 16 vCPUs (Intel Xeon).", "r²SCAN single point with electric field gradients on a coarser k-mesh as a check (14 atoms, 200 k-points): 69 s on 4 vCPUs (Intel Xeon).", "r²SCAN single point (14 atoms, 200 k-points): 45 s on 16 vCPUs (Intel Xeon).", "Together these used 30 vCPU-minutes."]}}